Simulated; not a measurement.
{"formula": "LaBN2", "space_group": "R-3c", "property": "Bader charges", "method": {"name": "r²SCAN, with Bader's analysis of the density", "program": "our DFT code", "known_error": "In our tests on over 100 crystals, our DFT code's and VASP's mean charges of an element differed by 0.01 e in the median, and by about 0.3 e at most, in perchlorates, where our DFT code's match a calculation with all the electrons."}, "notes": ["Sites are numbered by element in the order of the structure's list, and are given only where an element's atoms differ by 0.05 e or more.", "A Bader charge is not an oxidation state: in a salt it's usually smaller, and in an alloy it also counts how the atoms share the space.", "Our own script averages the atoms' charges, and gives any maximum of the density on a bond between two like atoms of a non-metal or metalloid to those atoms.", "The remaining notes are on the crystal's structure and ground state.", "The gap in r²SCAN is typically 20 to 30% too narrow, by our tests."], "caution": "The crystal's structure or ground state is in some doubt; see the notes after the results.", "structure": {"cell": {"a": 12.264, "c": 7.205}, "sites": [["La", "18e", 0.4541, 0, 0.25], ["B", "18e", 0.1186, 0, 0.25], ["N", "18e", 0.2393, 0, 0.25], ["N", "18e", 0.8791, 0, 0.25]], "relaxed_in": "r²SCAN", "starting_structure": "a guess, made by putting other elements into another crystal's structure, and relaxing or resizing it with learned potentials"}, "values": {"mean_charges_e": {"La": 1.96, "B": 2.22, "N": -2.09}, "charges_of_unlike_sites_e": {"N1": -2.01, "N2": -2.17}, "mean_basin_volumes_Å3": {"La": 18.6, "B": 2.2, "N": 15.7}}, "ground_state": {"method": "r²SCAN", "program": "our DFT code", "energy_above_hull_meV_per_atom": 16, "magnetic_order": "none"}, "notes_on_the_results": {"notes": ["The remaining notes are on the crystal's structure and ground state.", "The crystal lies 16 meV per atom above another structure of this formula, a measured one (COD 1510926) in space group P-1."]}, "run_times": {"this_property": ["Our DFT code, r²SCAN single point with Bader charges (24 atoms, 5×5×5 k-mesh): 31 s on 4 vCPUs (AMD EPYC)."]}}